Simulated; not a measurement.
{"formula": "Ni2GaSi", "space_group": "P4/mmm", "property": "electric field gradients and quadrupole couplings", "method": {"name": "r²SCAN", "program": "our DFT code", "known_error": "In our tests on 74 crystals, 83 quadrupole couplings of various elements lay typically 10% from the measured ones, and within 25% four times in five, though small ones can be far off."}, "notes": ["The gradients are for atoms at rest. Vzz is the tensor's principal value of largest size. A coupling is the size of eQVzz/h, for the isotope's tabulated quadrupole moment Q (Stone, IAEA, INDC(NDS)-0833, 2021).", "The gradient at Ni is less sure than the known error says. In our repeats of gradients over 0.3 × 10²¹ V/m² that passed our other checks, our DFT code's and VASP's sizes differed by over a quarter at 17 of 48 sites of Ni and 12 of 44 of Ir, against 4% of all others."], "caution": "Some of these results are doubtful; see the notes after them.", "values": {"sites": {"Ni": {"Vzz_1e21_V_per_m2": 0.49, "asymmetry": 0.0, "isotope": "61Ni", "quadrupole_coupling_size_MHz": 1.94, "highest_NQR_line_MHz": 0.968}, "Ga": {"Vzz_1e21_V_per_m2": -0.42, "asymmetry": 0.0, "Vzz_axis": "along c", "isotope": "69Ga", "quadrupole_coupling_size_MHz": 1.75, "highest_NQR_line_MHz": 0.874}, "Si": {"Vzz_1e21_V_per_m2": 0.15, "asymmetry": 0.0}}}, "structure": {"cell": {"a": 2.784, "c": 5.886}, "sites": [["Ni", "2g", 0, 0, 0.2788], ["Ga", "1c", 0.5, 0.5, 0], ["Si", "1d", 0.5, 0.5, 0.5]], "relaxed_in": "r²SCAN", "starting_structure": "a calculated one from the Alexandria database"}, "ground_state": {"method": "r²SCAN", "program": "our DFT code", "energy_above_hull_meV_per_atom": 100, "magnetic_order": "none"}, "notes_on_the_results": {"notes": ["By Löwdin's projections, Ga's p orbital along the axis of Vzz holds 0.86 electrons, and the two across it 0.83 each on average. These counts move charge from anions to cations, so they compare only between sites with like neighbours, and to about 0.03 electron. In our tests an imbalance of under 0.2 electron followed the gradient poorly.", "At Ni and Si, a coarser mesh of k-points may change the gradient by up to a quarter, or by 0.04 × 10²¹ V/m² where it is small."]}, "run_times": {"this_property": ["Our DFT code, r²SCAN single point with electric field gradients (4 atoms, 21,866 k-points): 19 s on 16 vCPUs (AMD EPYC).", "Our DFT code, r²SCAN single point with electric field gradients (4 atoms, 8,712 k-points): 29 s on 4 vCPUs (AMD EPYC).", "Our DFT code, r²SCAN single point (4 atoms, 4,536 k-points): 20 s on 4 vCPUs (AMD EPYC).", "Together these used 8.3 vCPU-minutes."]}}